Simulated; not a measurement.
{"formula": "Al4SiO8", "space_group": "C2/m", "property": "vacancy", "of": {"defect": "Al vacancy", "site": ["Al", "4i", 0.4611, 0, 0.2804], "charge": 0}, "method": {"name": "r²SCAN supercell, relaxed in a fixed cell", "program": "dft", "known_error": "In 25 pure metals the vacancy's energy was 0.3 eV from the measured one on average and up to 1.1 eV off, and five vacancies other than O's in compounds with a gap were 0.2 to 1.1 eV too low; no alloy or metallic compound was checked, and of magnetic compounds only two oxides, whose O vacancies were 0.3 and 0.9 eV too high."}, "notes": ["It is in a supercell of 104 atoms that repeats every 10.7 Å.", "In the compound the chemical potential of Al is at most its element's, and wherever it is lower, the vacancy costs less by as much.", "Only the neutral defect was calculated, though in a crystal with a gap a charged one may cost less.", "An element's sites are numbered in the order in which the structure lists them.", "The remaining notes are on the crystal's structure and ground state.", "The gap in r²SCAN is typically 20 to 30% too narrow, by our tests."], "caution": "Some of these results are doubtful; see the notes after them.", "values": {"formation_energy_with_its_atom_put_in_its_element_eV": 12.58, "the_same_with_no_atom_moved_eV": 13.16, "element_as": "fcc Al (space group Fm-3m)", "change_of_net_moment_muB": 3.0}, "structure": {"cell": {"a": 11.779, "b": 2.854, "c": 9.036, "beta": 125.56}, "sites": [["Al", "4i", 0.2415, 0, 0.6399], ["Al", "4i", 0.4611, 0, 0.2804], ["Si", "2a", 0, 0, 0], ["O", "4i", 0.1116, 0, 0.6974], ["O", "4i", 0.1577, 0, 0.2116], ["O", "4i", 0.3558, 0, 0.5391], ["O", "4i", 0.4427, 0, 0.0728]], "relaxed_in": "r²SCAN", "starting_structure": "a calculated one from the Open Quantum Materials Database"}, "ground_state": {"method": "r²SCAN", "program": "dft", "energy_above_hull_meV_per_atom": 61, "magnetic_order": "none"}, "notes_on_the_results": {"notes": ["Of the sites that DFT relaxed, the cheapest is Al2.", "Relaxing moves the nearest atoms: 4 O by 0.12 Å outwards on average.", "The crystal's gap in r²SCAN is 5.53 eV, and the vacancy leaves 2.0 empty states in it, about 0.6 eV above the valence band, and 1.0 empty states in it, about 1.2 eV above the valence band.", "Many real oxides, nitrides and halides trap a hole on one or two anions beside a cation's vacancy, and a functional without exact exchange tends to spread it. So such a vacancy's empty levels may lie much deeper in the gap, and nothing here shows that it is a shallow acceptor.", "A learned potential (PET-OMat) gave DFT its first guesses. It also pushed the atoms around this vacancy to look for other minima, and the lowest that it reached in that way led DFT to a higher form. 15 further starting structures for DFT had a new bond between two of the vacancy's anions, or one anion moved into the empty site. Those gave no clearly lower form. Also relaxed: Al2 from a pushed guess, 0.04 eV higher (its largest move is O's 0.90 Å, its shortest new contact is O–O at 1.32 Å and its highest filled level lies about 0.7 eV above the valence band); Al2 from a starting structure with an anion in the empty site, 0.63 eV higher (its largest move is O's 2.08 Å, its shortest new contact is O–O at 1.42 Å and its highest filled level lies about 1.3 eV above the valence band); Al1 from its first guess, 0.72 eV higher (its largest move is O's 0.28 Å); Al1 from a starting structure with bonded anions, 1.03 eV higher; Al2 from a starting structure with bonded anions, 1.11 eV higher; Al2 from a starting structure with bonded anions, 1.41 eV higher; Al1 from a starting structure with bonded anions, 1.68 eV higher; Al1 from a starting structure with bonded anions, 1.80 eV higher; Al1 from a starting structure with bonded anions, 2.11 eV higher; Al1 from a starting structure with an anion in the empty site, 2.27 eV higher."]}, "run_times": {"this_property": ["The learned potential PET-OMat, relaxations of a supercell with a vacancy (103 atoms, 2 defect positions): 1.8 min on 16 vCPUs (AMD EPYC).", "r²SCAN relaxation in a fixed cell, 37 runs (9 k-points): from 32 s (104 atoms, 6 steps) to 2.9 min (103 atoms, spin-polarised, 8 steps) on 16 vCPUs, summing to 56 min.", "r²SCAN single point, 44 runs (103 atoms, spin-polarised): from 21 s to 2.1 min (both of those: 9 k-points) on 16 vCPUs, summing to 40 min.", "r²SCAN single point, 2 runs (13 atoms): 10 s (72 k-points) and 10 s (128 k-points) on 4 vCPUs.", "Together these used 26 vCPU-hours.", "Its runs, timed or not, include those on the perfect crystal, but not any shared ones behind its element's energy."]}}